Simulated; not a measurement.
{"formula": "FeV16O41", "space_group": "Pmm2", "property": "relaxed structure and formation energy", "method": {"name": "r²SCAN+U+rVV10 (U = 2.5 eV on Fe and 1 eV on V)", "program": "dft", "known_error": "On oxides and halides with a U in our tests, it missed measured formation enthalpies by 0.03 eV per atom and volumes by 2% on average. Its competing phases and elements may have used any of our builds. Put on one zero, their energies agreed within 0.13 meV per atom in nine of ten, but about one magnetic run in fifty ended in another state."}, "notes": ["The hull is built from a list of measured and predicted phases of these elements, in the same method. Most of those were relaxed by a learned potential and then loosely by DFT, which in a few left the potential's cell as it was.", "The energies of the metals with a U, and of O₂, F₂ and Cl₂, each have a shift that is fitted to measured formation enthalpies.", "A label such as V1 counts that element's sites, in the structure's order.", "The formation energy is relative to Fe's fitted energy, V's fitted energy and O₂'s fitted energy.", "In our tests on oxides, the gap in r²SCAN with a U missed measured ones by 0.5 eV on average, and was about as often too wide as too narrow.", "r²SCAN+U+rVV10 can choose the wrong magnetic order, or give one to a crystal that really has none."], "caution": "Some of these results are doubtful; see the notes after them.", "structure": {"cell": {"a": 11.457, "b": 14.253, "c": 4.3}, "sites": [["Fe", "1a", 0, 0, 0.2438], ["V", "2e", 0.3495, 0, 0.143], ["V", "2f", 0.3515, 0.5, 0.1369], ["V", "4i", 0.1494, 0.3757, 0.9072], ["V", "4i", 0.1514, 0.1285, 0.8948], ["V", "4i", 0.3515, 0.2507, 0.1312], ["O", "1a", 0, 0, 0.6454], ["O", "1c", 0.5, 0, 0.0432], ["O", "1d", 0.5, 0.5, 0.0257], ["O", "2e", 0.1717, 0, 0.0458], ["O", "2e", 0.3498, 0, 0.5096], ["O", "2f", 0.1823, 0.5, 0.0171], ["O", "2f", 0.3539, 0.5, 0.5032], ["O", "2g", 0, 0.1324, 0.0408], ["O", "2g", 0, 0.3753, 0.014], ["O", "2h", 0.5, 0.2468, 0.0174], ["O", "4i", 0.1476, 0.3758, 0.5407], ["O", "4i", 0.1548, 0.1362, 0.5296], ["O", "4i", 0.1826, 0.2522, 0.0156], ["O", "4i", 0.317, 0.1236, 0.0248], ["O", "4i", 0.321, 0.3752, 0.0269], ["O", "4i", 0.3558, 0.2506, 0.4971]], "relaxed_in": "r²SCAN+U+rVV10 (U = 2.5 eV on Fe and 1 eV on V)", "before_relaxation": {"source": "a calculated one from the Materials Project", "space_group": "Pmm2", "cell": {"a": 11.71, "b": 14.638, "c": 4.557}, "sites": [["Fe", "1a", 0, 0, 0], ["V", "2e", 0.3504, 0, 0.1346], ["V", "2f", 0.3524, 0.5, 0.1369], ["V", "4i", 0.149, 0.3766, 0.9403], ["V", "4i", 0.1557, 0.1324, 0.9228], ["V", "4i", 0.3525, 0.2522, 0.1372], ["O", "1a", 0, 0, 0.5928], ["O", "1c", 0.5, 0, 0.0252], ["O", "1d", 0.5, 0.5, 0.0198], ["O", "2e", 0.1767, 0, 0.0277], ["O", "2e", 0.3564, 0, 0.4862], ["O", "2f", 0.1821, 0.5, 0.0414], ["O", "2f", 0.3589, 0.5, 0.4889], ["O", "2g", 0, 0.1367, 0.0397], ["O", "2g", 0, 0.3761, 0.053], ["O", "2h", 0.5, 0.2512, 0.0169], ["O", "4i", 0.1424, 0.376, 0.5881], ["O", "4i", 0.1567, 0.1395, 0.5717], ["O", "4i", 0.1839, 0.2544, 0.0468], ["O", "4i", 0.3199, 0.1258, 0.0388], ["O", "4i", 0.3204, 0.3764, 0.0345], ["O", "4i", 0.361, 0.2526, 0.489]]}}, "values": {"formation_energy_eV_per_atom": -2.194, "energy_above_hull_meV_per_atom": 65, "band_gap_eV": 0.34, "density_g_per_cm3": 3.61, "volume_Å3_per_atom": 12.11, "magnetic_order": "antiferromagnetic", "kind_of_order_is_decided_in_this_method": false, "net_moment_μB_per_formula_unit": 0.0, "dimensions_of_bonding": 3, "is_polar": true, "nearest_neighbours_Å": {"V–O": 1.57, "Fe–O": 1.73}, "neighbours": {"Fe": "5 O (1 at 1.73, 2 at 2.08 and 2 at 2.14 Å) [FeO₅ square pyramid; 1 more O at 2.57 Å]", "V1, V2, V3 and V5": "5 O (1 at 1.57 to 1.58 and 4 at 1.77 to 2.08 Å) [distorted VO₅ square pyramid; more O from 2.72 Å]", "V4": "5 O (1 at 1.57 and 4 at 1.85 to 1.98 Å) [VO₅ square pyramid]", "O1": "1 Fe at 1.73 Å", "O2, O3, O9 and O10": "2 V at 1.77 to 1.78 Å (148 to 152° apart)", "O4": "3 V (2 at 1.96 and 1 at 2.08 Å) and 1 Fe at 2.14 Å", "O5, O7, O11, O12 and O16": "1 V at 1.57 to 1.58 Å", "O6, O13, O14 and O15": "3 V at 1.86 to 2.03 Å", "O8": "2 V at 1.85 Å (140° apart) and 1 Fe at 2.08 Å"}, "shortest_distances_of_other_pairs_Å": {"Fe–V": 2.94, "V–V": 3.05}, "lowest_mixture_of_other_formulas": [{"formula": "V2O5", "space_group": "P4/n", "share_of_atoms": 0.784, "formation_energy_eV_per_atom": -2.272, "structure_is_from": "our own calculations"}, {"formula": "Fe2V4O13", "space_group": "P2_1/c", "share_of_atoms": 0.164, "formation_energy_eV_per_atom": -2.131, "structure_is_from": "the Materials Project"}, {"formula": "VO2", "space_group": "P2_1/c", "share_of_atoms": 0.052, "formation_energy_eV_per_atom": -2.473, "structure_is_from": "our own calculations"}], "energy_above_that_mixture_meV_per_atom": 65}, "notes_on_the_results": {"notes": ["DFT reaches this structure both by itself and after a learned potential has taken the relaxation's first steps. No distortion of lower symmetry was looked for, except any that an order of spins or orbitals brings, so the crystal may be unstable against one.", "The lowest orders lie so close that the rougher and the final runs rank them differently, so the kind of order isn't decided.", "The crystal's relaxation moved far from the starting structure.", "Through its 5 O, Fe shares edges with 4 V, and corners with 2 V. Through its 5 O, V1 shares edges with 2 V, and corners with 1 Fe and 3 V (V–O–V 142 to 152°). Through their 5 O, V2, V3 and V5 each share edges with 2 V, and corners with 3 V (V–O–V 141 to 150°). Through its 5 O, V4 shares edges with 1 Fe and 2 V, and corners with 3 V (V–O–V 139 to 141°).", "The strongest bonds, judged by their lengths, form layers, but the longer bonds between those add up to enough for the network to count as three-dimensional. They wouldn't if all were about 0.1 Å longer, so calling it three-dimensional says little about how firmly the layers hold.", "The V₂O₅ in the mixture lies 12 meV per atom below a measured form, which is in space group Pmmn (COD 2020756).", "No other structure of this formula was found to lie lower.", "Occupations of the d shells' natural orbitals, out of 1 for each spin, with U = 2.5 eV on Fe and 1 eV on V: Fe, majority 1.00, 0.99 × 3, 0.98 and minority 0.29, 0.26, 0.23, 0.14, 0.04; V1, 0.39, 0.33 × 2, 0.32, 0.22 in both spins; V2, 0.39, 0.33 × 3, 0.21 in both spins; V3, majority 0.39, 0.33 × 2, 0.32, 0.23 and minority 0.39, 0.33, 0.32 × 2, 0.21. Other sites are left out.", "The electrons with a U may settle in several states, and this is the lowest that a search found in this cell.", "Whether the band gap is direct is left open, since the calculated cell, of 116 atoms, is nearly 8 copies of a smaller one, whose bands it folds together."]}, "run_times": {"relaxation_and_ground_state": ["The learned potential PET-OMat, first guess at the structure, which DFT may not use (58 atoms): 26 s on 4 vCPUs (AMD EPYC).", "r²SCAN+U+rVV10 single point, 20 runs: from 26 s (58 atoms, 20 k-points, light settings) to 2.9 min (116 atoms, 15 k-points, spin-polarised, light settings) on 16 vCPUs (Intel Xeon), summing to 23 min.", "r²SCAN+U+rVV10 search for the lowest filling of the orbitals, 2 runs (spin-polarised, light settings): 2.6 min (116 atoms, 2 k-points) and 5.3 min (58 atoms, 4 k-points) on 16 vCPUs (Intel Xeon).", "r²SCAN+U+rVV10 relaxation, 10 runs (spin-polarised): from 42 s (58 atoms, 12 k-points, 2 steps) to 16 min (116 atoms, 18 k-points, 8 steps) on 16 vCPUs, summing to 52 min.", "r²SCAN+U+rVV10 single point (58 atoms, 12 k-points, spin-polarised): 4.2 min on 16 vCPUs (Intel Xeon).", "r²SCAN+U+rVV10 single point with band energies, 3 runs (116 atoms, 40 k-points, spin-polarised): from 5.6 min (bands at 7 k-points) to 21 min (bands at 55 k-points) on 16 vCPUs (Intel Xeon), summing to 35 min.", "Together these used 33 vCPU-hours."]}}